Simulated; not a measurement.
{"step": "CCCC* → CCC* + C*", "face": "RhAl(110)", "about": "Part of a survey of atoms and small clusters of C, B, Si and P, some with N or O, which a precursor or co-reactant might leave in the thermal atomic layer deposition of RhAl on itself. The slab was cut from the crystal at rev-vdW-DF2's lattice (a = 2.990 Å), and is 6.4 Å thick, with its lowest 50% of atoms held and Al and Rh outermost. In rev-vdW-DF2 it had the lowest surface energy of 8 endings of 5 low-index faces that aren't polar, each in its smallest cell, at chemical potentials midway between those of the film's equilibria with its two neighbouring solids. In rev-vdW-DF2's tests of this slab with Cl, CO and an adatom, a finer k-mesh than the energies' moved an energy of adsorption by up to 0.04 eV (2.3%), a wider cell (where the site was the same) by 0.009 eV (0.5%), and more held layers by 0.06 eV (3.7%), where the percentages are of those energies' mean size.", "method": "Plane-wave PAW DFT in our DFT code. rev-vdW-DF2 made the structures and vibrations, from starts that learned potentials proposed, and r²SCAN+rVV10, optB88-vdW and RPBE are single points on those structures. optB88-vdW is close kin to rev-vdW-DF2, so their agreement shows little, and RPBE has no dispersion, so it binds large fragments too weakly. A star marks what is adsorbed. Each fragment is alone in its cell on a clean face, where a film that grows is crowded and rough. Energies are electronic, with no zero-point energy unless they say so. The slab is Al32Rh32, with its lowest 32 atoms held, in a cell of 1.01 nm² by 22.5 Å, with a dipole correction. Its k-mesh is 2×2 shifted for structures and 3×3 for energies, which are extrapolated from a Gaussian smearing of 0.2 eV. Each energy had a search for lower electronic states. rev-vdW-DF2's also tested for a magnet, and the other methods have spin only where it found one. Wavenumbers are with the slab held still, so by the reduced mass the stretch of a bond to one of its atoms is too low, by up to about half where that atom is much the lighter. Reactants and products are each at their lowest found, and apart, from runs that aren't among those timed here. Atoms count as bonded within 1.22 times the sum of their covalent radii plus 0.1 Å, and hollows of different stacking aren't told apart.", "search": "The learned potential PET-MAD began 18 scans and 40 guesses with the bonds half made, and refined the lowest, which it also tried at 24 other places. Another learned potential climbed from 32 copies of the lowest tops. DFT tried 4 of the lowest paths, and a lower one may exist. Moves between sites and conformers are taken to be faster than the step. One calculator jumped between all these structures, which is the likely cause of any warning on its trajectory's energy.", "known_errors": ["Against 15 barriers of small molecules on Ru, Rh, Ir and NiAl, derived from measurements (three are those of functionals that match molecular beams, one of them RPBE), the mean absolute error was 0.41 eV (46% of the mean size) in rev-vdW-DF2, 0.50 (55%) in r²SCAN+rVV10, 0.35 (39%) in optB88-vdW and 0.16 (18%) in RPBE. On average rev-vdW-DF2 put the 7 from the gas 0.56 eV (77%) too low, the 5 splittings on the surface 0.29 eV (31%) too low and the 3 recombinations 0.28 eV (22%) too high. In rev-vdW-DF2, 29 differences between them of over 0.2 eV (0.87 on average) were 58% off, and 86% had the right sign. So rev-vdW-DF2 missed our pass mark (0.2 eV and 25%, with differences under 50% off and 85% right in sign). RPBE met it. Trends between faces are barely tested. No measured case had a halogen, a precursor or a large ligand, or was on Mo or a silicide.", "No measured case had B, Si, P, a bare cluster or a C–C scission, and the error in an energy of formation grows with each atom.", "A random 162 steps were searched again on PET-MAD alone, about three times as hard and from another seed. In rev-vdW-DF2 its top was over 0.1 eV lower (about 14% of a typical barrier) in 24, and that much higher in 11. Only 10 of the lower ones were converged saddles that lead to the products, and those were at most 0.5 eV lower.", "As a test of the program alone, VASP made r²SCAN+rVV10 single points on the same structures for 1099 steps of smaller fragments without spin. Its barriers differed from our DFT code's by a mean 0.004 eV (0.6% of their mean size), and by at most 0.03."], "outcome": "The top is a saddle that was converged on DFT's forces, with a negative curvature along its mode. DFT relaxations from its two sides gave the structures before and after it. Those could stop at 0.05 eV/Å, so either may be a shelf and no true minimum.", "top_above_the_reactants_eV": {"rev-vdW-DF2": 2.33, "r²SCAN+rVV10": 2.51, "optB88-vdW": 2.27, "RPBE": 2.34, "range": "0.24 eV, 10% of their mean size (0.24 eV without RPBE)"}, "reaction_energy_eV": {"rev-vdW-DF2": 1.37, "r²SCAN+rVV10": 1.48, "optB88-vdW": 1.29, "RPBE": 1.63, "range": "0.34 eV, 24% of their mean size (0.19 eV without RPBE)", "signs": "agree"}, "rates": {"about": "By transition-state theory, at kT/h over the highest in free energy of the top and the two sides, with no tunnelling, diffusion or count of equivalent paths. Where two fragments meet, a constant is per site, and is to be multiplied by both coverages. The adsorbate's atoms vibrate harmonically on a rigid slab, with imaginary modes and those under 50 cm⁻¹ raised to that, which understates the entropy of what is loosely bound.", "°C": [200, 300, 400], "forward": {"rev-vdW-DF2_zero_point_change_to_the_top_eV": -0.06, "rev-vdW-DF2_prefactor_over_the_top_at_300_°C_per_s": "4.3e+12", "log10_rate_constant_per_s": {"rev-vdW-DF2": [-11.5, -7.3, -4.3], "r²SCAN+rVV10": [-13.5, -8.9, -5.7], "optB88-vdW": [-10.9, -6.8, -3.9], "RPBE": [-11.6, -7.4, -4.4], "range": [2.6, 2.1, 1.8], "range_without_RPBE": [2.6, 2.1, 1.8]}}, "backward": {"rev-vdW-DF2_zero_point_change_to_the_top_eV": -0.04, "rev-vdW-DF2_prefactor_over_the_top_at_300_°C_per_s": "1.0e+13", "log10_rate_constant_per_s": {"rev-vdW-DF2": [3.2, 5.0, 6.2], "r²SCAN+rVV10": [2.4, 4.3, 5.6], "optB88-vdW": [2.9, 4.7, 6.0], "RPBE": [5.9, 7.2, 8.1], "range": [3.5, 2.9, 2.5], "range_without_RPBE": [0.8, 0.7, 0.6]}}}, "in_rev-vdW-DF2": {"apart": {"CCCC*": "C to 1 Al and 2 Rh (×2); C to 1 Al and 1 Rh (×2)", "C*": "C to 2 Al and 2 Rh", "CCC*": "C to 1 Al and 2 Rh (×2); C to 1 Rh"}, "along_the_path": {"before": {"eV_against_the_top_on_the_structures_mesh": -2.31, "parting_C3–C4_Å": 1.28, "bonded": "C to 1 Al and 2 Rh; C to 1 Al and 1 Rh (×2); C to 1 Al"}, "top": {"eV_against_the_top_on_the_structures_mesh": 0.0, "parting_C3–C4_Å": 2.1, "bonded": "C to 1 Al and 2 Rh (×2); C to 1 Al and 1 Rh; C to 2 Al and 1 Rh"}, "after": {"eV_against_the_top_on_the_structures_mesh": -0.75, "parting_C3–C4_Å": 3.47, "bonded": "C to 1 Al and 2 Rh (×2); C to 1 Al and 1 Rh; C to 2 Al and 1 Rh"}}, "at_the_top": {"bonds_to_the_slab_Å": {"C1–Al(s)": [1.97], "C1–Rh(s)": [2.21, 2.3], "C2–Rh(s)": [2.2], "C2–Al(s)": [2.49], "C3–Al(s)": [2.1, 2.14], "C3–Rh(s)": [2.38], "C4–Rh(s)": [1.9, 2.08], "C4–Al(s)": [2.06]}, "own_bonds_Å": {"C1–C2": 1.32, "C2–C3": 1.35}, "bader_charge_e": -2.45, "bader_charges_e": {"C1": -0.68, "C2": -0.38, "C3": -0.75, "C4": -0.65}, "work_function_eV": {"clean": 5.05, "with_it": 5.16}, "d_band_centre_of_the_bonded_atoms_when_clean_eV": -1.61, "largest_move_of_a_slab_atom_Å": 0.44, "wavenumbers_cm-1": "361i 218 270 305 375 381 451 461 473 589 1126 1583", "structure_Å": "C1 0.00 0.00 1.40; C2 -1.28 0.23 1.68; C3 -2.61 0.29 1.43; C4 -3.66 2.07 1.08; Al(s) 1.36 -0.99 0.37; Rh(s) -1.37 -0.90 -0.21; Rh(s) 0.30 1.53 -0.17; Al(s) -2.15 1.56 -0.23; Al(s) -4.02 -0.77 0.31; Rh(s) -3.24 3.80 -0.01; Rh(s) -5.02 1.65 -0.17"}}, "run_times": ["a search for a fragment's poses with the learned potential PET-MAD (68 atoms): 365 s on 16 vCPUs (Intel Xeon).", "a search for a step's saddles with the learned potential PET-MAD (68 atoms): 290 s on 16 vCPUs (Intel Xeon).", "rev-vdW-DF2 search for a saddle and its ends in our DFT code, with the learned potential PET-MAD choosing the steps, 2 runs (68 atoms): 235 to 407 s each on 16 vCPUs (AMD EPYC, Intel Xeon).", "rev-vdW-DF2 relaxation of a slab in our DFT code (64 atoms): 21 s on 16 vCPUs (AMD EPYC).", "rev-vdW-DF2 single point on a slab in our DFT code, with a search for lower electronic states, 3 runs (64 to 68 atoms): 12 to 158 s each on 16 vCPUs (AMD EPYC).", "r²SCAN+rVV10 single point on a slab in our DFT code, with a search for lower electronic states, 2 runs (64 to 68 atoms): 55 to 86 s each on 16 vCPUs (AMD EPYC).", "optB88-vdW single point on a slab in our DFT code, with a search for lower electronic states, 2 runs (64 to 68 atoms): 19 to 29 s each on 16 vCPUs (AMD EPYC).", "RPBE single point on a slab in our DFT code, with a search for lower electronic states, 2 runs (64 to 68 atoms): 16 to 23 s each on 16 vCPUs (AMD EPYC).", "searches for saddles and their ends with a learned potential, and not DFT (68 atoms): 6 s on one shared H100.", "rev-vdW-DF2 force constants of an adsorbate by finite differences in our DFT code (68 atoms): 242 s on 16 vCPUs (AMD EPYC)."]}